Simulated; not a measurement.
{"formula": "IrPtZn2", "space_group": "P4/mmm", "property": "Bader charges", "method": {"name": "r²SCAN, with Bader's analysis of the density", "program": "our DFT code", "known_error": "In our tests on over 100 crystals, our DFT code's and VASP's mean charges of an element differed by 0.01 e in the median, and by about 0.3 e at most, in perchlorates, where our DFT code's match a calculation with all the electrons."}, "notes": ["A Bader charge is not an oxidation state: in a salt it's usually smaller, and in an alloy it also counts how the atoms share the space.", "Our own script averages the atoms' charges, and gives any maximum of the density on a bond between two like atoms of a non-metal or metalloid to those atoms.", "Electrons between the atoms, as in an electride, count as an atom's unless the density has a maximum there.", "The values leave out spin–orbit coupling."], "structure": {"cell": {"a": 3.034, "c": 5.988}, "sites": [["Ir", "1a", 0, 0, 0], ["Pt", "1b", 0, 0, 0.5], ["Zn", "2h", 0.5, 0.5, 0.2435]], "relaxed_in": "r²SCAN", "starting_structure": "a calculated one from the Alexandria database"}, "values": {"mean_charges_e": {"Ir": -0.66, "Pt": -0.64, "Zn": 0.65}, "mean_basin_volumes_Å3": {"Ir": 17.7, "Pt": 18.1, "Zn": 9.7}}, "ground_state": {"method": "r²SCAN", "program": "our DFT code", "energy_above_hull_meV_per_atom": 21, "magnetic_order": "none"}, "run_times": {"this_property": ["Our DFT code, r²SCAN single point with Bader charges (4 atoms, 3,872 k-points): 28 s on 4 vCPUs (Intel Xeon)."]}}